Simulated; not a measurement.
{"formula": "RbLiMo3O10", "space_group": "Pnma", "property": "spin–orbit splittings at the band edges", "method": {"name": "r²SCAN with spin–orbit coupling", "program": "dft", "known_error": "In our tests on 11 semiconductors with no atom heavier than tellurium, r²SCAN's split-off energies were typically 5% under the measured ones (in Carrier and Wei, arXiv:cond-mat/0403409), while its gaps are usually too narrow, and its spin splittings have had only one test against measurement (Sakano et al., arXiv:1205.3005)."}, "notes": ["The bands, and so the gap, were made self-consistent with spin–orbit coupling, with no atom moved.", "The crystal has an inversion, which with time reversal keeps every level twofold, so no band's spins are split.", "Coordinates of k are in the reciprocal axes of the conventional cell.", "The remaining notes are on the crystal's structure and ground state.", "In a wide-gap oxide of Ti, V, Nb, Ta, Mo or W, the gap in r²SCAN is typically 0 to 15% below the measured edge of absorption, by our tests."], "structure": {"cell": {"a": 8.643, "b": 7.542, "c": 13.705}, "sites": [["Rb", "4c", 0.0966, 0.25, 0.0979], ["Li", "4c", 0.0605, 0.25, 0.8489], ["Mo", "4c", 0.1745, 0.25, 0.5993], ["Mo", "8d", 0.1318, 0.0016, 0.3977], ["O", "4c", 0.1299, 0.25, 0.4339], ["O", "4c", 0.1558, 0.25, 0.7236], ["O", "4c", 0.372, 0.25, 0.5766], ["O", "4c", 0.418, 0.25, 0.9111], ["O", "8d", 0.1008, 0.0323, 0.2765], ["O", "8d", 0.1142, 0.0132, 0.5657], ["O", "8d", 0.1723, 0.0428, 0.9087]], "relaxed_in": "r²SCAN", "starting_structure": "a measured one from the Crystallography Open Database"}, "values": {"r²SCAN_gap_without_the_coupling_eV": 3.09, "r²SCAN_gap_with_the_coupling_eV": 3.08, "valence_top_at": "Γ", "conduction_bottom_at": "zone-boundary point k = (0, 0.5, 0.5)", "valence_spin_splitting_meV": 0, "valence_spin_splitting_coefficient_α_eV_Å": 0, "conduction_spin_splitting_meV": 0, "conduction_spin_splitting_coefficient_α_eV_Å": 0}, "ground_state": {"method": "r²SCAN", "program": "dft", "energy_above_hull_meV_per_atom": 0, "magnetic_order": "none"}, "notes_on_the_results": {"notes": ["Without the coupling, neither edge is a threefold level that lies clear of the other bands, so no split-off energy is given."]}, "run_times": {"this_property": ["r²SCAN+SOC single point with band energies (60 atoms, 12 k-points, with a search for the band edges over many further k-points): 52 s on 16 vCPUs (AMD EPYC)."]}}